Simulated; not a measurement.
{"formula": "SrYF5", "space_group": "C2/c", "property": "refractive index and optical absorption", "method": {"name": "r²SCAN by independent particles, moved to HSE06's gap, without excitons, local fields, phonons or spin–orbit coupling", "program": "dft", "known_error": "In our tests on 54 crystals with direct gaps over 1.2 eV, it missed the refractive index measured below the gap by 3% on average, while Abbe numbers were about a quarter too high, and absorption near the edge was often only half the measured."}, "notes": ["The onsets rest on HSE06's gap, which is too narrow in such halides, and leave out excitons, which lower a real edge and so take back part of that error. In our tests on five, that gap lay from 1.5 eV under the measured edge of absorption to 0.3 above it.", "The remaining notes are on the crystal's structure and ground state.", "The gap of a halide in r²SCAN is typically 25 to 35% too narrow, by our tests."], "values": {"refractive_index_at_long_wavelengths": 1.52, "electronic_permittivity": 2.31, "refractive_index_at_589_nm": 1.53, "refractive_index_at_589_nm_by_polarisation": {"at 40° from a": 1.51, "at 43° from c": 1.53, "along b": 1.53}, "birefringence_at_long_wavelengths": 0.02, "birefringence_at_589_nm": 0.021, "abbe_number": 100, "onset_of_direct_absorption_at_1_per_μm_eV": 9.61, "onset_above_band_gap_eV": 0.12, "onset_of_direct_absorption_at_10_per_μm_eV": 10.34, "direct_absorption_at_589_nm_per_μm": 0, "efficiency_of_an_ideal_solar_cell_0.5_μm_thick_by_direct_absorption_percent": 0.0}, "structure": {"cell": {"a": 4.289, "b": 15.66, "c": 5.673, "beta": 93.2}, "sites": [["Sr", "4e", 0, 0.1766, 0.25], ["Y", "4e", 0, 0.4239, 0.25], ["F", "4e", 0, 0.8757, 0.25], ["F", "8f", 0.0081, 0.3106, 0.0007], ["F", "8f", 0.2354, 0.4617, 0.6028]], "relaxed_in": "r²SCAN", "starting_structure": "a calculated one, made by putting other elements into a structure from the Materials Project or the Crystallography Open Database and relaxing it with the learned potential PET-OMat"}, "ground_state": {"method": "r²SCAN", "program": "dft", "energy_above_hull_meV_per_atom": 16, "magnetic_order": "none"}, "notes_on_the_results": {"notes": ["Every transition is moved up by 1.45 eV, which makes the least direct gap 9.49 eV, as in HSE06. That is also its band gap.", "The transition across r²SCAN's least direct gap, at Γ, is weak: its Kane energy 2|p|²/m is 0.76 eV, as a mean over polarisations. The first transition at that point whose mean Kane energy is 1 eV or more lies 0.27 eV higher.", "Some polarisation reaches 1 per μm at 9.51 eV, and at 9.98 eV all of them do, a spread of 0.47 eV. The first polarisation lies at 15° from a and the last at 39° from c, 63° apart.", "Up to 16 eV, the mean ε₂, smoothed, has a peak of 4.6 at 12.7 eV."]}, "run_times": {"this_property": ["HSE06 single point with band energies (14 atoms, 36 k-points, bands at 5 k-points): 23 s on 16 vCPUs (AMD EPYC).", "r²SCAN single point with independent-particle optics, 2 runs (14 atoms, 108 k-points): 22 s (1 k-point for the optics, 54 empty bands) and 8.1 min (71 empty bands) on 4 vCPUs (AMD EPYC).", "Together these used 40 vCPU-minutes."]}}